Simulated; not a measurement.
{"formula": "BaClF", "space_group": "P4/nmm", "property": "surface energy and band edges", "of": {"face": "(1 0 1)", "termination": "Cl, with F at 0.56 Å beneath it as cut"}, "method": {"name": "r²SCAN on a slab, with HSE06 for the band edges that are marked so", "program": "dft", "known_error": "In our tests on ten faces, ionisation energies were on average 0.4 eV off in HSE06 and 0.8 in r²SCAN, and up to 1.1 and 1.7 too low (MgO), and seven faces' affinities 0.3 and 0.4 eV off on average, and up to 0.9 and 1.2; the surface energy is untested."}, "notes": ["The band edges are the crystal's own, and leave out the face's states in the gap.", "The cut breaks 10.7 Ba–Cl (3.29 Å) and 5.4 Ba–F (2.65 Å) bonds per nm², for the two new faces together.", "The slab is bare and stoichiometric. A learned potential (PET-OMat) chose its cut and starting positions, from which r²SCAN relaxed it, with its middle held. A reconstruction may have been missed.", "The remaining notes are on the crystal's structure and ground state.", "The gap of a halide in r²SCAN is typically 25 to 35% too narrow, by our tests."], "values": {"surface_energy_J_per_m2": 0.42, "ionisation_energy_eV": 7.55, "electron_affinity_eV": 1.6, "ionisation_energy_hse06_eV": 8.17, "electron_affinity_hse06_eV": 1.33, "gap_at_face_eV": 5.56, "filled_surface_states_above_valence_top_eV": 0.39, "tensile_surface_stress_averaged_over_directions_N_per_m": 0.8, "outer_atoms_move_out_from_slab_middle_A": {"Cl": -0.16}}, "structure": {"origin_choice": 2, "cell": {"a": 4.405, "c": 7.24}, "sites": [["Ba", "2c", 0.25, 0.25, 0.2039], ["Cl", "2c", 0.25, 0.25, 0.6495], ["F", "2a", 0.75, 0.25, 0]], "relaxed_in": "r²SCAN", "starting_structure": "a measured one from the Crystallography Open Database", "slab": {"atoms": 36, "thickness_A": 22.6, "surface_cell": {"a": 4.41, "b": 8.47, "gamma": 90.0}}}, "ground_state": {"method": "r²SCAN", "program": "dft", "energy_above_hull_meV_per_atom": 0, "magnetic_order": "none"}, "run_times": {"this_property": ["The learned potential PET-OMat, first guess at the structure, which DFT may not use (6 atoms): 14 s on 4 vCPUs (Intel Xeon).", "The learned potential PET-OMat, screening and relaxations of candidate slabs, 3 runs (at most 128 atoms): from 29 s (1 face) to 95 s (12 faces) on 16 vCPUs (AMD EPYC), summing to 3.0 min.", "r²SCAN relaxation in a fixed cell (12 atoms, 16 k-points, cell with vacuum, 4 steps): 8 s on 4 vCPUs (AMD EPYC 9R45).", "r²SCAN single point, 2 runs: 4 s (6 atoms, 100 k-points) and 6 s (12 atoms, 25 k-points, cell with vacuum) on 4 vCPUs (Intel Xeon 6975P-C).", "r²SCAN relaxation in a fixed cell (18 atoms, 16 k-points, cell with vacuum, 2 steps): 13 s on 4 vCPUs (AMD EPYC).", "r²SCAN relaxation in a fixed cell, 6 runs (cell with vacuum): from 12 s (24 atoms, 8 k-points, 4 steps) to 66 s (72 atoms, 8 k-points, 5 steps) on 16 vCPUs (AMD EPYC), summing to 2.8 min.", "r²SCAN single point, 10 runs: from 6 s (12 atoms, 9 k-points, cell with vacuum) to 35 s (48 atoms, 3 k-points, cell with vacuum) on 4 vCPUs (AMD EPYC), summing to 2.7 min.", "r²SCAN single point, 4 runs (cell with vacuum): from 13 s (36 atoms, 15 k-points) to 46 s (72 atoms, 10 k-points) on 16 vCPUs (AMD EPYC), summing to 1.8 min.", "r²SCAN single point with band energies, 4 runs (cell with vacuum): from 10 s (18 atoms, 25 k-points, bands at 23 k-points) to 2.4 min (72 atoms, 10 k-points, bands at 21 k-points) on 16 vCPUs (AMD EPYC), summing to 3.9 min.", "r²SCAN single point with band energies (6 atoms, 75 k-points, bands at 1 k-point): 5 s on 4 vCPUs (AMD EPYC).", "HSE06 single point, 5 runs: from 6 s (6 atoms, 75 k-points) to 71 s (48 atoms, 3 k-points, cell with vacuum) on 16 vCPUs (AMD EPYC), summing to 2.3 min.", "Together these used 3.9 vCPU-hours.", "These runs were for 4 cuts of its faces together."]}}